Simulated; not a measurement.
{"formula": "CaF2", "space_group": "Fm-3m", "property": "the electronic and static permittivities, Born charges and optical vibrations at Γ", "method": {"name": "the dielectric response, starting from the crystal as relaxed in HSE06", "program": "our DFT code", "run_in": "HSE06", "as_run": ["Our DFT code calculated the response to a field and the vibrations at Γ by perturbation theory in HSE06, for the relaxed crystal."], "by_quantity": ["birefringence: HSE06, of the electrons alone, at long wavelengths; in size", "refractive index: HSE06, of the electrons alone, at long wavelengths"], "in_general": "Perturbation theory gives the electronic permittivity and, except in most magnets, the Born charges. Where it can't take the ground state's functional, another stands in. Harmonic vibrations give the ions' part. Against measurements, r²SCAN's electronic permittivity was typically 5% off (HSE06's 2%), at worst 31% high or 66% low, and the top frequency 3%. Across 120 crystals, r²SCAN's static permittivity was typically 4% off below 20, and 21% above. Our DFT code gives the electrons' response and force constants. A repeat uses VASP. Our own scripts take slopes where runs give only forces or Berry phases, impose symmetry and sum rules, find the modes, and apply Gonze and Lee's formulas."}, "notes": ["Our DFT code calculated the response to a field and the vibrations at Γ by perturbation theory in HSE06, for the relaxed crystal."], "structure": {"cell": {"a": 5.468}, "sites": [["Ca", "4a", 0, 0, 0], ["F", "8c", 0.25, 0.25, 0.25]], "relaxed_in": "HSE06", "starting_structure": "a measured one from the Crystallography Open Database"}, "values": {"electronic_permittivity": 2.1, "static_permittivity": 7.7, "refractive_index": 1.451, "birefringence": 0, "lowest_optical_vibration_at_Γ_in_cm⁻¹": 245, "highest_vibration_at_Γ_without_the_longitudinal_shift_in_cm⁻¹": 318, "highest_vibration_at_Γ_with_the_longitudinal_shift_in_cm⁻¹": 469}, "notes_on_the_results": {"notes": ["Electronic permittivity ε∞, with the ions held: 2.10. Well below the gap and above the vibrations, the mean gives a refractive index of 1.451.", "Born charges in e, as means over directions: Ca +2.33, F −1.17.", "Static permittivity, with the ions free and the cell held: 7.68. The ions' part comes from the vibration at 245 cm⁻¹, whose kinetic energy is 51% F and 49% Ca.", "Optical vibrations at Γ, without the longitudinal shift, in cm⁻¹: 245* (×3), 318 (×3). Those marked * are infrared-active. The lowest one's kinetic energy is 51% F and 49% Ca, and the highest one's 100% F. With the field that a long polar wave brings, the highest frequency in any direction is 469 cm⁻¹, and that vibration's kinetic energy is 51% F and 49% Ca."]}, "run_times": {"this_calculation": ["Our DFT code, HSE06 DFPT Γ-point phonons with their ground state (3 atoms, 6×6×6 k-mesh): 20 s on 16 vCPUs (AMD EPYC).", "Our DFT code, HSE06 single point (3 atoms, 4×4×4 k-mesh): 3 s on 16 vCPUs (AMD EPYC).", "Our DFT code, HSE06 DFPT permittivity and Born charges with their ground state (3 atoms, 4×4×4 k-mesh): 7 s on 16 vCPUs (AMD EPYC).", "Together these used 8.0 vCPU-minutes."]}}